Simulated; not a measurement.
{"formula": "BiCuSF2", "space_group": "Cmcm", "property": "effective masses", "method": {"name": "r²SCAN without spin–orbit coupling or phonons, as the bare bands' conductivity masses, averaged over each edge's carriers at 300 K", "program": "The DFT code and BoltzTraP2 26.3.1", "known_error": "Without spin–orbit coupling, masses in compounds of Tl, Pb, Bi, Po or At can be far off, and in our tests on two lead chalcogenides were about four times the measured ones or more."}, "notes": ["A carrier's mass is the harmonic mean over directions.", "The distance to the next band is the least at one k-point, among the states within 0.1 eV of the edge.", "Spin–orbit coupling on its heavy atoms can change the masses markedly.", "Coordinates of k are in the reciprocal axes of the conventional cell.", "The remaining notes are on the crystal's structure and ground state.", "r²SCAN puts Cu's and Ag's filled d levels too high, so such a compound's gap is typically 1 to 2 eV too narrow, and can close.", "With spin–orbit coupling a gap in r²SCAN is usually too narrow, so it needn't be nearer the real one than the gap without."], "structure": {"cell": {"a": 3.864, "b": 12.629, "c": 7.251}, "sites": [["Bi", "4c", 0, 0.2607, 0.25], ["Cu", "4a", 0, 0, 0], ["S", "4c", 0, 0.913, 0.25], ["F", "8f", 0, 0.3142, 0.5604]], "relaxed_in": "r²SCAN", "starting_structure": "a calculated one from the Open Quantum Materials Database"}, "values": {"electron_mass_mₑ": 0.45, "electron_masses_by_direction_mₑ": {"along b": 0.32, "along a": 0.38, "along c": 1.1}, "electron_density_of_states_mass_mₑ": 0.5, "effective_density_of_conduction_states_at_300_K_per_cm3": 8.8e+18, "conduction_bottom_at": "zone-boundary point k = (0, 1, 0)", "distance_to_the_next_conduction_band_eV": 0.23, "hole_mass_mₑ": 1.1, "hole_masses_by_direction_mₑ": {"along a": 0.63, "along c": 1.2, "along b": 4.0}, "hole_density_of_states_mass_mₑ": 1.3, "effective_density_of_valence_states_at_300_K_per_cm3": 3.7e+19, "valence_top_at": "Γ", "distance_to_the_next_valence_band_eV": 0.14}, "ground_state": {"method": "r²SCAN", "program": "dft", "energy_above_hull_meV_per_atom": 72, "magnetic_order": "none"}, "run_times": {"this_property": ["r²SCAN single point with band energies, 2 runs (10 atoms, 48 k-points): 7 s (bands at 66 k-points) and 12 s (bands at 96 k-points) on 4 vCPUs (AMD EPYC).", "r²SCAN single point with band energies, 4 runs (10 atoms, 48 k-points): from 7 s (bands at 216 k-points) to 11 s (bands at 320 k-points) on 16 vCPUs (AMD EPYC), summing to 36 s.", "BoltzTraP2, band interpolation and Boltzmann transport (10 atoms, 5 bands, 629 irreducible k-points): 26 s on 4 vCPUs (AMD EPYC).", "Together these used 13 vCPU-minutes."]}}